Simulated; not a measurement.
{"material": "amorphous Ga₇₉Ge₂₁ oxide", "family": "amorphous oxide semiconductors", "design": {"base": "Ga", "second": "Ge", "second_percent": 21, "third": null, "third_percent": 0, "fourth": null, "fourth_percent": 0}, "nominal_atomic_percent": {"Ga": 30.33, "Ge": 8.06, "O": 61.61}, "method": "One cell of this glass, which learned potentials quenched from the melt and DFT then relaxed. One cell's values scatter about the glass's. Springs kept the hot anions from pairing. So fast a quench leaves more disorder than a real glass has, and the composition may really crystallise or unmix. VASP then calculated the cells in r²SCAN+rVV10 at one k-point, without spin. A cell counts as relaxed if no force is over 0.15 eV/Å. A learned potential proposes how the ions follow a strain or a field, and directions in which it slides are pinned. That can leave one cell's modulus a fifth too high. The moduli are Voigt's averages, an upper bound. Neighbours are counted within 1.32 times the cation's usual distance to its three nearest anions, and their means are over the cations. The mean bond length averages each kind of bond's median. The formation energy is from the elements' crystals and molecules, whose runs had their own cutoff and k-meshes, with no correction. The electrons' responses are plain r²SCAN's. The spectrum is of independent electrons on a finer mesh, with the empty bands raised by HSE06's shift. Tauc's line is fitted where α is 30,000 to 200,000 per cm, and no gap is given where it ends well below the cells' lowest transitions. The index is at 633 nm, from ε∞ in a finite field, with that spectrum's dispersion.", "check_against_measurements": {"summary": "Against measurements on dense films and bulk glasses of oxides and oxynitrides, this method's mean error, and its root-mean-square error in a change, were: density 1% low and 5% (45 cases); Young's modulus 18% low and 21% (29 cases); index 1% high and 3% (34 cases); dielectric constant κ 3% low and 37% (76 cases); Tauc gap 13% low and 23% (31 cases, and 1 with no value). Over amorphous materials of all sorts, they were 1% high and 2% for 50 bond lengths, and 1% high and 13% for 53 coordination numbers. No formation energy or thermal conductivity was compared.", "properties": {"density": {"bar": "met", "least_change_taken_as_resolved": "12%"}, "Young's modulus": {"bar": "missed, with an error in a change of 21% (23% among films), against a bar of 11% and 64% for predicting no change", "least_change_taken_as_resolved": "26%"}, "refractive index": {"bar": "missed, with an error in a change of 4.1% among films, against a bar of 3.5% and 19% for predicting no change", "least_change_taken_as_resolved": "7%"}, "dielectric constant κ": {"bar": "missed, with an error in a change of 37% (45% among films), against a bar of 15% and 90% for predicting no change", "least_change_taken_as_resolved": "57%"}, "mean bond length": {"bar": "missed, with an error in a change of 2.7% among films, against a bar of 2% and 22% for predicting no change", "least_change_taken_as_resolved": "4%"}, "mean coordination number": {"bar": "missed, with an error in a change of 13% (15% among films), against a bar of 10% and 69% for predicting no change", "least_change_taken_as_resolved": "17%"}}}, "atoms_in_the_cell": {"Ga": 30, "Ge": 8, "O": 61}, "density_g_per_cm3": 5.158, "youngs_modulus_gpa": 104.074, "mean_coordination": 4.658, "mean_bond_length_angstrom": 1.876, "formation_energy_ev_per_atom": -1.927, "bulk_modulus_gpa": 104.989, "shear_modulus_gpa": 38.985, "failures": [], "structure_from_the_learned_potential": {"cubic_cell_side_angstrom": 10.594, "positions_angstrom": {"Ga": [[2.094, 6.368, 0.214], [5.466, 2.0, 8.373], [4.889, 8.047, 10.398], [4.4, 7.955, 7.266], [0.578, 3.346, 9.617], [1.841, 5.196, 4.618], [7.949, 2.926, 9.753], [0.386, 8.037, 8.293], [9.408, 5.983, 9.631], [1.607, 1.5, 0.897], [2.728, 10.11, 9.15], [8.437, 1.801, 6.787], [0.834, 0.8, 6.952], [6.482, 10.056, 6.374], [7.686, 7.762, 7.337], [10.178, 0.071, 10.03], [2.272, 8.707, 4.747], [2.93, 3.71, 2.08], [8.09, 8.219, 0.83], [4.138, 3.647, 6.001], [7.323, 4.66, 6.429], [0.044, 3.583, 6.505], [6.713, 5.159, 0.736], [10.49, 7.668, 2.9], [7.288, 10.299, 9.732], [9.693, 9.587, 5.371], [7.647, 7.344, 4.127], [9.286, 4.943, 4.18], [3.026, 7.166, 2.465], [2.038, 1.949, 4.213]], "Ge": [[3.676, 0.308, 6.042], [4.607, 1.237, 0.859], [5.188, 9.579, 3.316], [5.375, 5.215, 8.717], [8.029, 2.644, 2.484], [2.327, 5.534, 7.831], [9.569, 0.026, 2.515], [5.735, 4.208, 3.635]], "O": [[7.275, 9.51, 8.062], [6.333, 4.092, 9.794], [3.37, 9.021, 6.246], [5.14, 0.599, 7.182], [5.826, 4.139, 5.491], [2.241, 0.063, 4.913], [3.639, 2.018, 5.392], [0.919, 2.176, 5.668], [2.578, 0.603, 7.61], [3.127, 0.549, 0.078], [7.202, 2.525, 7.966], [8.174, 0.95, 2.071], [2.565, 1.641, 2.47], [3.327, 7.872, 0.668], [2.59, 6.813, 4.282], [8.944, 9.274, 10.178], [5.723, 1.051, 9.976], [8.404, 8.271, 5.568], [4.155, 8.893, 8.886], [4.031, 4.141, 3.772], [0.443, 8.461, 4.456], [5.534, 6.336, 10.142], [4.454, 2.928, 1.132], [0.203, 0.252, 1.283], [0.505, 6.652, 9.827], [7.79, 3.504, 0.982], [1.217, 7.237, 1.832], [9.358, 3.379, 3.284], [6.935, 5.79, 7.808], [6.551, 2.687, 3.398], [9.106, 6.515, 3.148], [10.063, 1.923, 7.607], [9.256, 7.16, 8.142], [9.416, 4.114, 9.526], [6.459, 8.944, 0.252], [2.907, 5.315, 9.468], [3.101, 5.504, 1.598], [8.17, 6.42, 0.378], [6.297, 5.437, 2.514], [5.315, 0.153, 2.023], [0.976, 4.233, 8.019], [0.026, 9.705, 6.96], [4.633, 3.596, 7.902], [3.604, 8.807, 3.263], [8.014, 0.349, 5.828], [0.774, 1.488, 9.719], [5.236, 10.391, 4.88], [4.281, 6.162, 7.585], [2.679, 4.716, 6.231], [0.109, 5.121, 5.356], [6.466, 8.366, 3.159], [1.018, 9.439, 9.383], [9.105, 8.892, 2.302], [7.71, 5.683, 4.95], [10.053, 0.318, 4.117], [8.737, 3.544, 6.088], [1.635, 3.761, 3.525], [1.483, 3.381, 0.642], [6.028, 8.148, 6.423], [8.513, 1.136, 9.859], [1.686, 7.098, 7.361]]}}, "structure_relaxed_by_dft": {"cubic_cell_side_angstrom": 10.551, "positions_angstrom": {"Ga": [[2.005, 6.383, 0.278], [5.46, 2.008, 8.301], [4.828, 8.039, 10.367], [4.359, 7.84, 7.195], [0.478, 3.311, 9.562], [2.005, 5.214, 4.588], [7.887, 2.894, 9.719], [0.46, 8.083, 8.174], [9.312, 5.99, 9.434], [1.587, 1.436, 0.854], [2.749, 10.077, 9.046], [8.434, 1.853, 6.683], [0.876, 0.805, 6.761], [6.452, 9.958, 6.355], [7.662, 7.645, 7.286], [10.127, 0.037, 9.962], [2.246, 8.728, 4.728], [2.873, 3.715, 1.851], [8.019, 8.162, 0.846], [4.214, 3.687, 5.987], [7.259, 4.564, 6.686], [0.152, 3.609, 6.446], [6.686, 5.168, 0.734], [10.383, 7.542, 2.984], [7.254, 10.225, 9.674], [9.584, 9.511, 5.363], [7.463, 7.238, 4.079], [9.196, 4.803, 4.288], [3.032, 7.198, 2.458], [2.14, 1.952, 4.141]], "Ge": [[3.708, 0.345, 6.007], [4.593, 1.269, 0.813], [5.156, 9.606, 3.27], [4.826, 5.031, 9.034], [7.934, 2.626, 2.47], [2.297, 5.492, 7.791], [9.498, 10.545, 2.513], [5.981, 4.455, 3.913]], "O": [[7.218, 9.381, 8.031], [6.19, 4.082, 9.752], [3.374, 9.015, 6.208], [5.151, 0.572, 7.171], [6.043, 3.575, 5.786], [2.202, 0.104, 4.915], [3.674, 2.044, 5.327], [0.922, 2.22, 5.514], [2.582, 0.647, 7.542], [3.141, 0.549, 0.02], [7.221, 2.593, 7.921], [8.085, 0.919, 2.074], [2.594, 1.579, 2.386], [3.219, 7.894, 0.641], [2.628, 6.881, 4.28], [8.892, 9.211, 10.159], [5.752, 1.083, 9.93], [8.336, 8.133, 5.494], [4.142, 8.824, 8.81], [4.313, 4.687, 4.313], [0.419, 8.408, 4.481], [5.414, 6.305, 10.205], [4.403, 2.98, 1.02], [0.169, 0.232, 1.274], [0.553, 6.502, 9.723], [7.738, 3.482, 0.952], [1.163, 7.122, 1.898], [9.314, 3.313, 3.252], [7.265, 5.888, 7.886], [6.453, 2.84, 3.348], [8.996, 6.392, 3.277], [10.079, 1.945, 7.497], [9.367, 7.258, 8.041], [9.318, 4.099, 9.434], [6.393, 8.92, 0.273], [2.988, 5.23, 9.453], [3.147, 5.521, 1.573], [8.155, 6.389, 0.331], [6.282, 5.528, 2.485], [5.334, 0.257, 2.014], [0.937, 4.28, 8.031], [0.062, 9.667, 6.903], [4.387, 3.465, 7.998], [3.544, 8.894, 3.186], [8.008, 0.309, 5.846], [0.755, 1.475, 9.66], [5.236, 10.385, 4.846], [4.343, 6.019, 7.554], [2.602, 4.608, 6.261], [0.21, 5.119, 5.244], [6.402, 8.371, 3.092], [1.048, 9.395, 9.359], [9.05, 8.801, 2.325], [7.284, 5.501, 4.859], [9.988, 0.295, 4.115], [8.792, 3.661, 6.023], [1.964, 3.771, 3.483], [1.415, 3.366, 0.629], [5.973, 8.065, 6.321], [8.49, 1.11, 9.763], [1.858, 7.131, 7.374]]}}, "run_times": ["melt and quench on the learned potential PET-MAD-S 1.6 (with VASP's single points, to correct its pressure), 6 runs (99 atoms): 2,611 to 7,047 s each on 16 vCPUs (AMD EPYC).", "r²SCAN+rVV10 relaxation in VASP, 6 runs (99 atoms): 948 to 2,431 s each on 16 vCPUs (AMD EPYC, Intel Xeon).", "r²SCAN response to a field in VASP, 4 runs (99 atoms): 2,115 to 3,716 s each on 16 vCPUs (AMD EPYC).", "r²SCAN+rVV10 force constants in VASP, 4 runs (99 atoms): 1,141 to 1,632 s each on 16 vCPUs (AMD EPYC).", "r²SCAN+rVV10 elastic constants in VASP, 6 runs (99 atoms): 1,339 to 2,789 s each on 16 vCPUs (AMD EPYC, Intel Xeon).", "HSE06 levels in VASP, 4 runs (99 atoms): 268 to 425 s each on 16 vCPUs (AMD EPYC).", "r²SCAN optical spectrum in VASP, 4 runs (99 atoms): 1,278 to 2,394 s each on 16 vCPUs (AMD EPYC, Intel Xeon)."]}